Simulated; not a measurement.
{"formula": "Zr2MnGa8", "space_group": "P4/mmm", "property": "magnetic moments under pressure", "method": {"name": "r²SCAN, from cells of slightly less and more volume with the shape and atoms relaxed, at 0 K", "program": "dft", "known_error": "In our tests of r²SCAN on three strongly magnetic metals, the net moment's fall with pressure was within 12% of the measured one in two of them, but three times too small in YFe₂, and in 29 crystals whose d ln m/d ln V was 1 or more, another meta-GGA found no magnetic order in half, and typically differed by a factor of two in the rest."}, "notes": ["The remaining notes are on the crystal's structure and ground state.", "r²SCAN can give a metal moments that are too large, or that the real one lacks, and can choose the wrong order."], "structure": {"cell": {"a": 4.101, "c": 10.958}, "sites": [["Zr", "2g", 0, 0, 0.3162], ["Mn", "1a", 0, 0, 0], ["Ga", "2e", 0, 0.5, 0.5], ["Ga", "2h", 0.5, 0.5, 0.3101], ["Ga", "4i", 0, 0.5, 0.1246]], "relaxed_in": "r²SCAN", "starting_structure": "a calculated one, made by putting other elements into a structure from the Materials Project or the Crystallography Open Database and relaxing it with the learned potential PET-OMat"}, "values": {"log_moment_slope_with_log_volume": 1.79, "hydrostatic_bulk_modulus_GPa": 99.5}, "ground_state": {"method": "r²SCAN", "program": "dft", "energy_above_hull_meV_per_atom": 35, "magnetic_order": "antiferromagnetic"}, "notes_on_the_results": {"notes": ["With 2% less and more volume (steps of 0.02 in ln V), and the shape and atoms relaxed, in the same magnetic order, the pressure changes by +2.08 and −1.90 GPa, which is a bulk modulus of 99.5 GPa. Each 1% of volume changes a by 0.36% and c by 0.28%.", "The integral of the spin density's size, which is 0.32 μB per atom, changes by −3.62% when squeezed and by +3.55% when stretched, so d ln m/d ln V is 1.79.", "The remaining notes are on the crystal's structure and ground state.", "Against the structure on which the magnetic orders were first compared, the lowest one's relaxation shifts atoms by up to 0.04 Å."]}, "run_times": {"this_property": ["r²SCAN relaxation in a fixed cell, 5 runs (22 atoms, 243 k-points, spin-polarised): from 22 s (3 steps) to 27 s (2 steps) on 16 vCPUs (AMD EPYC), summing to 2.1 min."]}}